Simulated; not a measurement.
{"step": "SiH4* → SiH3* + H*", "covered_by": "Si*, 8 in the cell, or 5.9 a nm²", "face": "Ru(10-15)", "about": "Part of a network of reactions for the thermal atomic layer deposition of Ru on itself. The slab was cut from the crystal at rev-vdW-DF2's lattice (a = 2.711, c = 4.276 Å), and is 7.2 Å thick, with its lowest 50% of atoms held. It has narrow (0001) terraces, between steps of both close-packed sorts. In rev-vdW-DF2's tests of this slab with Cl, CO and an adatom, a finer k-mesh than the energies' moved an energy of adsorption by up to 0.01 eV (0.6%), a wider cell (where the site was the same) by 0.01 eV (0.6%), and more held layers by 0.13 eV (7.0%), where the percentages are of those energies' mean size.", "method": "Plane-wave PAW DFT in our DFT code. rev-vdW-DF2 made the structures and vibrations, from starts that learned potentials proposed, and r²SCAN+rVV10, optB88-vdW and RPBE are single points on those structures. optB88-vdW is close kin to rev-vdW-DF2, so their agreement shows little. RPBE has no dispersion, so it binds large fragments too weakly, to the slab and to each other. A star marks what is adsorbed. Energies are electronic, with no zero-point energy unless they say so. PET-MAD ran with D3 dispersion. The slab is Ru80, with its lowest 40 atoms held, in a cell of 1.35 nm² by 25 Å, with a dipole correction. Its k-mesh is 2×2 shifted for structures and 3×3 for energies, which are extrapolated from a Gaussian smearing of 0.2 eV. Each energy had a search for lower electronic states. rev-vdW-DF2's also tested for a magnet, and the other methods have spin only where it found one. In a bond or a structure the slab's atoms are marked (s) and the layer's (l), and z is from the slab's highest atom under the layer alone. Atoms count as bonded within 1.22 times the sum of their covalent radii plus 0.1 Å, and hollows of different stacking aren't told apart. Wavenumbers are with the slab held still, so by the reduced mass the stretch of a bond to one of its atoms is too low, by up to about half where that atom is much the lighter. The layer is held still too, so the stretch of a heavy atom's bond to one of its light atoms can be several times too low. The layer serves as the surface. Its atoms stay near their places in the lowest arrangement found in which all touch the slab, and none of the slab's moves by over about 1.8 Å. Each energy is taken against that layer alone. Whatever the equation names is added to the whole layer. Whether such a layer would form, or last at a process's temperature, isn't tested here. Each reactant and product is at its lowest found, in a cell of its own with the whole layer.", "the_layer_alone_in_rev-vdW-DF2": {"copies_by_their_bonds": {"Si to 5 Ru": 8}, "contacts_of_bonding_length_between_copies": {"Si–Si": 8}}, "search": "The learned potential PET-MAD began 18 scans and 40 guesses with the bonds half made, and refined the lowest. DFT tried 2 of its lowest paths, and a lower one may exist. Moves between sites are taken to be faster than the step.", "known_errors": ["Against 15 barriers of small molecules on Ru, Rh, Ir and NiAl, derived from measurements (three are those of functionals that match molecular beams, one of them RPBE), the mean absolute error was 0.41 eV (46% of the mean size) in rev-vdW-DF2, 0.50 (55%) in r²SCAN+rVV10, 0.35 (39%) in optB88-vdW and 0.16 (18%) in RPBE. On average rev-vdW-DF2 put the 7 from the gas 0.56 eV (77%) too low, the 5 splittings on the surface 0.29 eV (31%) too low and the 3 recombinations 0.28 eV (22%) too high. In rev-vdW-DF2, 29 differences between them of over 0.2 eV (0.87 on average) were 58% off, and 86% had the right sign. So rev-vdW-DF2 missed our pass mark (0.2 eV and 25%, with differences under 50% off and 85% right in sign). RPBE met it. Trends between faces are barely tested. No measured case had a halogen, a precursor or a large ligand, or was on Mo or a silicide.", "That check is of clean faces. Among spectators only two values were checked, water's binding among O on Ru and CO's barrier to burning among O on Rh (with 0.44 of a layer, against the measured 0.5), and the mean absolute error was 0.18 eV (20% of the mean size) in rev-vdW-DF2, 0.33 (37%) in r²SCAN+rVV10, 0.18 (21%) in optB88-vdW and 0.27 (30%) in RPBE. These are too few for a pass.", "A lower arrangement may exist. A fragment that is no step's reactant has seldom had such a start.", "Of 161 random states and tops on covered faces, a search twice as long from another seed found one lower by over 0.1 eV for 29 (18%), by 1.12 eV at most, and only a higher one for 25. It found one for 1 of the 2 that had none.", "In 14 random cases with no spin in the narrower cells, VASP's r²SCAN+rVV10 gave the saddles' heights over their two ends within 0.008 eV of this program's on average (1.0% of their mean size), and 0.04 eV at worst."], "outcome": "In DFT a rough band between a minimum of the reactants and one of the products showed no saddle above both, so the top is the highest minimum on it.", "top_above_the_reactants_eV": {"covered": {"rev-vdW-DF2": 0.0, "r²SCAN+rVV10": 0.0, "optB88-vdW": 0.0, "RPBE": 0.0, "range": "0.00 eV, of values near zero (0.00 eV without RPBE)"}}, "top_above_the_free_molecule_eV": {"covered": {"rev-vdW-DF2": -1.93, "r²SCAN+rVV10": -2.25, "optB88-vdW": -1.74, "RPBE": -1.2, "range": "1.05 eV, 59% of their mean size (0.51 eV without RPBE)", "signs": "agree"}}, "top_above_the_products_eV": {"covered": {"rev-vdW-DF2": 1.1, "r²SCAN+rVV10": 1.25, "optB88-vdW": 0.98, "RPBE": 1.0, "range": "0.27 eV, 25% of their mean size (0.27 eV without RPBE)"}}, "reaction_energy_eV": {"covered": {"rev-vdW-DF2": -1.1, "r²SCAN+rVV10": -1.25, "optB88-vdW": -0.98, "RPBE": -1.0, "range": "0.27 eV, 25% of their mean size (0.27 eV without RPBE)", "signs": "agree"}}, "rates": {"about": "By transition-state theory, at kT/h over the highest in free energy of the top and the two sides, with no tunnelling, diffusion or count of equivalent paths. Where two fragments meet, a constant is per site, and is to be multiplied by both coverages. The adsorbate's atoms vibrate harmonically on a rigid slab, with imaginary modes and those under 50 cm⁻¹ raised to that, which understates the entropy of what is loosely bound. They leave out the layer's own vibrations and the entropy of its arrangements.", "°C": [200, 300, 400], "forward": {"rev-vdW-DF2_zero_point_change_to_the_top_eV": 0.01, "rev-vdW-DF2_prefactor_over_the_top_at_300_°C_per_s": "6.1e+12", "log10_rate_constant_per_s": {"rev-vdW-DF2": [12.6, 12.7, 12.8], "r²SCAN+rVV10": [12.6, 12.7, 12.8], "optB88-vdW": [12.6, 12.7, 12.8], "RPBE": [12.6, 12.7, 12.8], "range": [0.0, 0.0, 0.0], "range_without_RPBE": [0.0, 0.0, 0.0]}}, "backward": {"rev-vdW-DF2_zero_point_change_to_the_top_eV": 0.02, "rev-vdW-DF2_prefactor_over_the_top_at_300_°C_per_s": "5.8e+13", "log10_rate_constant_per_s": {"rev-vdW-DF2": [1.8, 4.0, 5.5], "r²SCAN+rVV10": [0.2, 2.6, 4.4], "optB88-vdW": [3.0, 5.0, 6.4], "RPBE": [2.8, 4.8, 6.3], "range": [2.8, 2.4, 2.0], "range_without_RPBE": [2.8, 2.4, 2.0]}}, "from_the_gas": {"about": "Of an ideal gas that is trapped at every collision, and then either leaves or takes this step, on 15 sites a nm².", "collisions_per_site_and_s_at_10_Pa": [14000.0, 13000.0, 12000.0], "log10_chance_per_collision": {"rev-vdW-DF2": [0.0, 0.0, 0.0], "r²SCAN+rVV10": [0.0, 0.0, 0.0], "optB88-vdW": [0.0, 0.0, 0.0], "RPBE": [0.0, 0.0, 0.0], "range": [0.0, 0.0, 0.0], "range_without_RPBE": [0.0, 0.0, 0.0]}}}, "in_rev-vdW-DF2": {"apart": {"SiH4*": "Si to 2 Ru; H to 1 Ru (×2)", "H*": "H to 3 Ru", "SiH3*": "Si to 3 Ru; H to 1 Ru (×2)"}, "along_the_path": {"before": {"eV_against_the_top_on_the_structures_mesh": 0.0, "parting_Si1–H2_Å": 1.85, "bonded": "Si to 2 Ru; H to 1 Ru (×2)"}, "top": {"eV_against_the_top_on_the_structures_mesh": 0.0, "parting_Si1–H2_Å": 1.85, "bonded": "Si to 2 Ru; H to 1 Ru (×2)"}, "after": {"eV_against_the_top_on_the_structures_mesh": -0.27, "parting_Si1–H2_Å": 2.89, "bonded": "Si to 2 Ru; H to 3 Ru; H to 1 Ru"}}, "at_the_top": {"bonds_to_the_slab_Å": {"Si1–Ru(s)": [2.43, 2.44], "H2–Ru(s)": [1.68], "H3–Ru(s)": [1.69]}, "own_bonds_Å": {"Si1–H2": 1.85, "Si1–H3": 1.84, "Si1–H4": 1.5, "Si1–H5": 1.49}, "bader_charge_e": 0.05, "bader_charges_e": {"Si1": 1.96, "H2": -0.3, "H3": -0.3, "H4": -0.66, "H5": -0.65}, "work_function_eV": {"the_layer_alone": 4.97, "with_it": 4.89}, "wavenumbers_cm-1": "96 117 297 307 381 521 524 633 707 738 948 1710 1725 2115 2142", "structure_Å": "Si1 0.00 0.00 1.96; H2 -0.22 1.80 1.58; H3 0.16 -1.80 1.59; H4 -0.90 -0.10 3.16; H5 1.38 0.15 2.51; Ru(s) -0.60 -1.48 0.12; Ru(s) -0.90 1.31 0.12"}}, "notes": ["On the clean face's lowest proposed path DFT found no saddle, as it only falls towards the products, so there is no top to compare."], "doubts": ["Some of these results are doubtful; see the notes after them."], "notes_on_the_results": {"doubts": ["On PET-MAD 12 of 32 starts of SiH4* broke up, so it may split as it lands. Its state is only the lowest that stayed whole.", "In rev-vdW-DF2 3 of 5 starts of SiH3* on the clean face didn't stay as they were. The lowest of those became SiH* + 2 H*, 0.84 eV below the given state, which may be short-lived.", "Another path has a saddle in rev-vdW-DF2, at +0.20 eV from this top."]}, "run_times": ["a search for a fragment's layers with the learned potential PET-MAD (112 atoms): 3,566 s on 16 vCPUs (AMD EPYC).", "anneals by molecular dynamics, and relaxations with a learned potential, and not DFT (88 atoms): 108 s on one shared H100.", "relaxations with a learned potential, and not DFT (88 atoms): 2 s on one shared H100.", "rev-vdW-DF2 relaxation of a slab in our DFT code, 2 runs (88 atoms): 86 to 109 s each on 16 vCPUs (AMD EPYC).", "rev-vdW-DF2 single point on a slab in our DFT code, with a search for lower electronic states, 3 runs (88 to 93 atoms): 53 to 532 s each on 16 vCPUs (AMD EPYC).", "a search for a fragment's poses with the learned potential PET-MAD (93 atoms): 395 s on 16 vCPUs (AMD EPYC).", "a search for a step's saddles with the learned potential PET-MAD (93 atoms): 738 s on 16 vCPUs (AMD EPYC).", "rev-vdW-DF2 search for a saddle and its ends in our DFT code, with the learned potential PET-MAD choosing the steps (93 atoms): 2,266 s on 16 vCPUs (AMD EPYC).", "r²SCAN+rVV10 single point on a slab in our DFT code, with a search for lower electronic states, 2 runs (88 to 93 atoms): 199 to 235 s each on 16 vCPUs (AMD EPYC).", "optB88-vdW single point on a slab in our DFT code, with a search for lower electronic states, 2 runs (88 to 93 atoms): 88 to 90 s each on 16 vCPUs (AMD EPYC).", "RPBE single point on a slab in our DFT code, with a search for lower electronic states, 2 runs (88 to 93 atoms): 58 to 156 s each on 16 vCPUs (AMD EPYC, Intel Xeon).", "rev-vdW-DF2 force constants of an adsorbate by finite differences in our DFT code (93 atoms): 3,166 s on 16 vCPUs (Intel Xeon)."]}